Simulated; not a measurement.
{"formula": "NbMnP", "space_group": "P-62m", "property": "a calculation that gave no result", "of": {"calculation": "magnetocrystalline anisotropy", "settings": {"functional": "r2SCAN", "self-consistent": false}}, "method": {"name": "magnetocrystalline anisotropy, for the crystal as relaxed in r²SCAN", "program": "dft"}, "notes": ["The remaining notes are on the crystal's structure and ground state.", "r²SCAN can give a metal moments that are too large, or that the real one lacks, and can choose the wrong order."], "caution": "The crystal's structure or ground state is in some doubt; see the notes after the results.", "structure": {"cell": {"a": 6.362, "c": 3.493}, "sites": [["Nb", "3f", 0.409, 0, 0], ["Mn", "3g", 0.75, 0, 0.5], ["P", "1a", 0, 0, 0], ["P", "2d", "1/3", "2/3", 0.5]], "relaxed_in": "r²SCAN", "starting_structure": "a calculated one from the Open Quantum Materials Database"}, "ground_state": {"method": "r²SCAN", "program": "dft", "energy_above_hull_meV_per_atom": 24, "magnetic_order": "ferrimagnetic"}, "notes_on_the_results": {"notes": ["The anisotropy is not settled, since the spins' response to spin–orbit coupling comes out unstable. An unstable response may be the method's fault, or the calculated collinear order may be no minimum.", "The remaining notes are on the crystal's structure and ground state.", "The crystal lies 24 meV per atom above another structure of this formula, one from the Materials Project in space group Pnma.", "A non-collinear magnetic order, of which none was calculated, is likely to be lower.", "In its magnetic order, a distortion strains the crystal by up to 0.2% and shifts atoms by up to 0.03 Å, which is averaged out in the structure that is given."]}, "run_times": {"this_calculation": ["r²SCAN single point with force-theorem magnetic anisotropy, stopped by an error, 3 runs (9 atoms, 324 k-points, spin-polarised): 89 s to 2.2 min each on 16 vCPUs (Intel Xeon), summing to 5.2 min."]}}